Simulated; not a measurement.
{"formula": "LiAgPuS3", "space_group": "P2_1/m", "property": "effective masses", "method": {"name": "r²SCAN without spin–orbit coupling or phonons, as the bare bands' conductivity masses, averaged over each edge's carriers at 300 K", "program": "The DFT code and BoltzTraP2 26.3.1", "known_error": "We have no test on magnets or on bands as narrow as its electrons', whose masses depend strongly on the functional, and whose real carriers often hop as small polarons."}, "notes": ["A carrier's mass is the harmonic mean over directions.", "The distance to the next band is the least at one k-point, among the states within 0.1 eV of the edge.", "The moments are held in their order, which a real crystal may have lost at 300 K. Another order, even of nearly the same energy, can halve or double a heavy mass.", "Values are capped at 50 mₑ. A heavier mass is only rough, and the interpolation's noise can make it far too light.", "In reality an actinide's 5f bands are much changed by spin–orbit coupling and by correlation, which are left out, so the figures for any edge that is made of them are only a rough guide.", "The remaining notes are on the crystal's structure and ground state.", "A partly filled 5f shell has several states in r²SCAN, and a calculation can end in one that is up to 0.1 eV per atom above the lowest, with another gap and another ranking of the magnetic orders.", "r²SCAN puts the filled 5f levels of plutonium too high and the empty ones too low, so the real gap may be much wider than r²SCAN's.", "The ground state's two gaps alone don't show whether spin–orbit coupling has inverted the bands.", "r²SCAN can choose the wrong magnetic order, or give one to a crystal that really has none."], "caution": "Some of these results are doubtful; see the notes after them.", "structure": {"cell": {"a": 6.352, "b": 4.067, "c": 9.869, "beta": 94.99}, "sites": [["Li", "2e", 0.2544, 0.25, 0.4926], ["Ag", "2e", 0.5346, 0.25, 0.2239], ["Pu", "2e", 0.923, 0.25, 0.8199], ["S", "2e", 0.238, 0.25, 0.0323], ["S", "2e", 0.6013, 0.25, 0.6405], ["S", "2e", 0.9156, 0.25, 0.3203]], "relaxed_in": "r²SCAN", "starting_structure": "a calculated one from the Alexandria database"}, "values": {"electron_mass_mₑ": 16, "electron_masses_by_direction_mₑ": {"along b": 6.4, "along a": 36, "normal to the ab plane": "over 50"}, "electron_density_of_states_mass_mₑ": 11, "effective_density_of_conduction_states_at_300_K_per_cm3": 9.6e+20, "distance_to_the_next_conduction_band_of_its_spin_eV": 0.0, "hole_mass_mₑ": 2.2, "hole_masses_by_direction_mₑ": {"along a": 1.1, "along b": 2.6, "normal to the ab plane": 28}, "hole_density_of_states_mass_mₑ": 2.9, "effective_density_of_valence_states_at_300_K_per_cm3": 1.2e+20, "distance_to_the_next_valence_band_of_its_spin_eV": 0.02}, "ground_state": {"method": "r²SCAN", "program": "dft", "energy_above_hull_meV_per_atom": 21, "magnetic_order": "antiferromagnetic", "kind_of_order_is_decided_in_this_method": false}, "notes_on_the_results": {"notes": ["Electrons: 6.44 mₑ along b, 36.3 along a and 2700 normal to the ab plane, with a harmonic mean of 16.4. Their density-of-states mass, with all bands and valleys, is 11.4 mₑ. Two bands of one spin meet at the edge, to within 5 meV.", "The gap of these bands, 0.34 eV, is well under HSE06's, 1.01, so their edges may be other states than the real ones, or have other shapes.", "The magnetic cell is twice as large as the crystal's primitive cell. That folds the bands, so the next band can be the same one, brought from another wavevector.", "The remaining notes are on the crystal's structure and ground state.", "The ground state's moments on plutonium are the spins alone, without the orbital moments that spin–orbit coupling brings. The real moments on plutonium, and their order, may be quite different, or they may vanish.", "The magnetic order is undecided, since the lowest states are too close to rank with confidence."]}, "run_times": {"this_property": ["r²SCAN single point with band energies, 8 runs (24 atoms, 80 k-points, spin-polarised): from 67 s (bands at 1 k-point) to 3.1 min (bands at 265 k-points) on 16 vCPUs, summing to 17 min.", "BoltzTraP2, band interpolation and Boltzmann transport (24 atoms, 28 bands, 463 irreducible k-points): 10 s on 4 vCPUs (AMD EPYC).", "Together these used 4.6 vCPU-hours."]}}